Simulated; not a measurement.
{"formula": "AgAuTe4", "space_group": "P2/c", "property": "relaxed structure and ground state", "method": {"name": "AM05", "program": "VASP 6.6.1", "in_general": "The crystal is relaxed with density functional theory in VASP, a plane-wave PAW code, using AM05, a GGA functional, with spin. DFT starts from a learned potential's guess (PET-MAD or PET-OMat) where that lies near the starting structure, and from the starting structure too where the guess goes far. A few collinear magnetic orders are tried wherever a moment survives, and the relaxation keeps the starting symmetry unless such an order lowers it. All this is at 0 K, for perfectly ordered crystals, without zero-point energy, spin–orbit coupling, a Hubbard U or long-range dispersion forces. VASP gives the energies, forces and stresses, and our own optimiser moves the atoms and the cell, with the stress corrected for the finite cutoff."}, "values": {"volume_Å3_per_atom": 27.29, "density_g_per_cm3": 8.27, "formation_energy_eV_per_atom": -0.066, "band_gap_eV": 0.0, "magnetic_order": "none"}, "structure": {"cell": {"a": 8.865, "b": 4.417, "c": 10.108, "beta": 124.17}, "sites": [["Ag", "2e", 0, 0.014, 0.25], ["Au", "2b", 0.5, 0.5, 0], ["Te", "4g", 0.1985, 0.4753, 0.2037], ["Te", "4g", 0.3095, 0.0851, 0.0474]], "relaxed_in": "AM05", "starting_structure": "a measured one from the Crystallography Open Database", "before_relaxation": {"space_group": "P2/c", "cell": {"a": 8.864, "b": 4.478, "c": 10.178, "beta": 124.44}, "sites": [["Ag", "2e", 0, 0.0182, 0.25], ["Au", "2b", 0.5, 0.5, 0], ["Te", "4g", 0.2014, 0.4722, 0.2011], ["Te", "4g", 0.3089, 0.0955, 0.0455]]}}, "measured": ["Measured at an unlisted temperature: a = 8.864 Å, b = 4.478 Å, c = 10.178 Å and β = 124.44° (TMPM. Tschermaks Mineralogische und Petrographische Mitteilungen 33, 203, 1984; COD 1509207). The relaxed volume is 1.7% smaller. In the measured cell, the relaxed fractional coordinates put every atom within 0.05 Å of its measured place."], "notes_on_the_results": {"notes": ["Relaxed AgAuTe₄: space group P2/c, 12 atoms in the primitive cell, 27.29 Å³ per atom, 8.27 g/cm³", "Neighbours: Ag has 6 Te (2 at 2.74, 2 at 2.90 and 2 at 3.15 Å) [AgTe₆ octahedron, uneven bonds, angles 75 to 105°]. Au has 6 Te (2 at 2.67, 2 at 2.71 and 2 at 3.27 Å) [AuTe₄ square, angles 84 to 96°]. Te1 has 1 Au at 2.67 Å, 1 Te at 2.86 Å and 2 Ag at 2.90 and 3.15 Å. Te2 has 2 Au at 2.71 and 3.27 Å, 1 Ag at 2.74 Å and 1 Te at 2.86 Å.", "Formation energy: −0.066 eV per atom, from fcc Ag (space group Fm-3m), fcc Au (space group Fm-3m) and trigonal Te (space group P3_121).", "Magnetism: no moments. No lower state came from starting with parallel spins.", "Band gap (AM05): none, as the valence and conduction bands overlap, by at least 0.39 eV. The density of states at the Fermi level, averaged over about 0.1 eV, is 0.13 per eV per atom."]}, "run_times": {"this_calculation": ["VASP, AM05 single point, 4 runs (12 atoms): from 42 s (16 k-points, spin-polarised, light settings) to 1.8 min (144 k-points) on 16 vCPUs (Intel Xeon), summing to 5.0 min.", "The learned potential PET-OMat, finite-difference Hessian to precondition DFT's relaxation, 2 runs (12 atoms): 11 to 12 s each on 4 vCPUs (AMD EPYC).", "VASP, AM05 relaxation, 2 runs (12 atoms): 5.4 min (60 k-points, 5 steps) and 6.6 min (144 k-points, 3 steps) on 16 vCPUs (Intel Xeon).", "VASP, AM05 single point with band energies (12 atoms, 144 k-points, bands at 586 k-points): 15 min on 16 vCPUs (Intel Xeon).", "Together these used 8.5 vCPU-hours."]}}